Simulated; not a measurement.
{"material": "amorphous B₀.₅Sc₀.₅O₀.₉₁N₀.₃₉ on GaN", "family": "amorphous insulators on GaN and silicon carbide", "design": {"channel": "GaN", "host": "Sc", "guest": "B", "share": 0.5, "nitrogen": 0.3}, "what": "one cell of amorphous B₀.₅Sc₀.₅O₀.₉₁N₀.₃₉", "formula": "Sc26B26N20O48", "method": "Quenched from the melt with the learned potential PET-MAD, which also gave the vibrations, and relaxed with its cell in r²SCAN (our DFT code). The gap with vibrations is from one snapshot, so its difference from the gap at rest is noisy. A gap is at Γ. It passes over one filled level for every 20 anions, and up to as many empty ones that are spread over fewer than ten atoms. The optical permittivity is from r²SCAN in VASP.", "check_against_measurements": {"summary": "Barriers for holes were compared with 18 photoemission values from three groups, mostly of simple oxides on GaN. A change of insulator within one group's values was 0.63 eV off, against 1.03 eV for predicting no change, but among the metal oxides alone it was hardly better than predicting no change. Barriers for electrons failed the same check (1.6 eV off, no better than no change), and oxynitrides, the interface's own dipole and the other properties are unchecked.", "properties": {"barrier for holes": {"bar": "missed, with an error in a change of 0.63 eV, where 0.5 was allowed and predicting no change gives 1.03", "least_change_taken_as_resolved": "0.65 eV"}}, "failed": {"barrier for electrons": "an error in a change of 1.63 eV, against a bar of 0.50 and 1.60 for predicting no change"}}, "known_limit": "Against 12 measured cases on GaN and SiC, ten of this method's conduction edges were within about 0.8 eV, as often high as low. MgO's was about 3 eV too low, and that of an oxide of Al and Ti 1.5 eV too high. So a change in the barrier for electrons between insulators was no better than predicting none.", "caveats": ["By our own rule, a cell is partly crystallised if its cations' strongest Bragg peak is over half a perfect crystal's. Glassy ones have 0.15 to 0.4 of it, and some lie between.", "The hybrid's gaps of these glasses can miss those of real films by about 2 eV either way. Silica's is 9.9 eV against a measured 8.9 (Afanas'ev and Stesmans, 2000), and MgO's barriers on GaN are 2.3 eV for holes and 0.1 for electrons, against a measured 1.2 and 2.8 (Supardan and colleagues, 2019)."], "quench_ps": 13.8, "partly_crystallised": false, "density_g_cm3": 2.408, "optical_permittivity_zz": 3.121, "gap_ev": {"r2scan": 3.528, "hse06": 4.393, "dielectric_dependent_pbe0": 5.763, "dielectric_dependent_pbe0_with_vibrations": 5.311}, "cations": {"B": {"anions_around": 2.692, "median_bond_angstrom": 1.394}, "Sc": {"anions_around": 5.577, "median_bond_angstrom": 2.128}}, "largest_force_left_ev_angstrom": 0.04, "structure_from_learned_potential": {"lattice_angstrom": [[12.107, 0.0, 0.0], [0.0, 12.107, 0.0], [0.0, 0.0, 12.107]], "sites_fractional": [["O", 0.454, 0.7738, 0.5604], ["B", 0.1288, 0.7656, 0.6207], ["O", 0.9706, 0.9013, 0.1027], ["O", 0.2746, 0.0051, 0.9115], ["B", 0.9113, 0.4316, 0.0657], ["O", 0.7926, 0.7004, 0.2939], ["B", 0.7268, 0.9661, 0.3418], ["Sc", 0.7383, 0.7262, 0.7218], ["O", 0.7957, 0.1738, 0.8912], ["B", 0.6647, 0.9047, 0.9024], ["Sc", 0.9699, 0.6381, 0.7594], ["O", 0.689, 0.8301, 0.1407], ["N", 0.4476, 0.4629, 0.0159], ["Sc", 0.3189, 0.8461, 0.9551], ["O", 0.6445, 0.5787, 0.9167], ["N", 0.9697, 0.4928, 0.6437], ["N", 0.9703, 0.5293, 0.1049], ["O", 0.3577, 0.41, 0.7732], ["Sc", 0.3369, 0.8317, 0.6557], ["B", 0.9123, 0.0369, 0.693], ["O", 0.3781, 0.6038, 0.759], ["O", 0.0553, 0.9836, 0.9269], ["O", 0.0007, 0.6343, 0.9407], ["O", 0.5965, 0.6502, 0.6972], ["O", 0.7622, 0.0208, 0.2435], ["B", 0.7207, 0.5261, 0.844], ["Sc", 0.2305, 0.6434, 0.8304], ["Sc", 0.6155, 0.4543, 0.0357], ["B", 0.7933, 0.9279, 0.5462], ["B", 0.0786, 0.4653, 0.6822], ["O", 0.3945, 0.8181, 0.8092], ["Sc", 0.2294, 0.9477, 0.4525], ["N", 0.6187, 0.2769, 0.0558], ["B", 0.7726, 0.0671, 0.8751], ["Sc", 0.3112, 0.3716, 0.9436], ["O", 0.0945, 0.0251, 0.5159], ["N", 0.6941, 0.0028, 0.9412], ["B", 0.4096, 0.8556, 0.1549], ["N", 0.1781, 0.7514, 0.9567], ["Sc", 0.5781, 0.8761, 0.5088], ["O", 0.807, 0.5907, 0.8102], ["N", 0.8061, 0.6153, 0.5766], ["O", 0.427, 0.4943, 0.6059], ["Sc", 0.6216, 0.7243, 0.2614], ["N", 0.697, 0.4144, 0.8214], ["Sc", 0.1435, 0.1015, 0.8398], ["O", 0.2738, 0.5479, 0.9733], ["B", 0.0869, 0.7883, 0.286], ["N", 0.1958, 0.0746, 0.1438], ["B", 0.8859, 0.5426, 0.5978], ["B", 0.9338, 0.6181, 0.0316], ["O", 0.2493, 0.2391, 0.8509], ["O", 0.3406, 0.9863, 0.5734], ["O", 0.5994, 0.4842, 0.4567], ["N", 0.0181, 0.0783, 0.704], ["Sc", 0.0228, 0.8265, 0.9558], ["B", 0.535, 0.1607, 0.3139], ["O", 0.1926, 0.8131, 0.536], ["O", 0.1918, 0.8497, 0.308], ["O", 0.5183, 0.1133, 0.2227], ["O", 0.6198, 0.7164, 0.4291], ["O", 0.6394, 0.2654, 0.6815], ["B", 0.3926, 0.5624, 0.9963], ["Sc", 0.6932, 0.7091, 0.0151], ["O", 0.1941, 0.7597, 0.7154], ["N", 0.9036, 0.8001, 0.811], ["O", 0.5526, 0.2099, 0.4037], ["Sc", 0.3328, 0.0791, 0.0379], ["Sc", 0.7897, 0.2543, 0.0305], ["O", 0.9606, 0.3348, 0.0262], ["B", 0.2306, 0.0751, 0.2459], ["B", 0.6837, 0.4712, 0.3978], ["B", 0.1032, 0.0737, 0.6241], ["N", 0.127, 0.7109, 0.2044], ["O", 0.765, 0.461, 0.3335], ["O", 0.3906, 0.1756, 0.6214], ["O", 0.0745, 0.1923, 0.9743], ["Sc", 0.9653, 0.9738, 0.421], ["O", 0.4136, 0.2282, 0.0174], ["O", 0.1416, 0.3794, 0.6544], ["B", 0.0715, 0.3017, 0.0054], ["Sc", 0.1361, 0.6055, 0.057], ["O", 0.0249, 0.7322, 0.6189], ["B", 0.315, 0.0905, 0.6182], ["Sc", 0.5058, 0.694, 0.8322], ["O", 0.9915, 0.8259, 0.3284], ["N", 0.8517, 0.6944, 0.0656], ["O", 0.8746, 0.0019, 0.5856], ["Sc", 0.8089, 0.5538, 0.1925], ["O", 0.4864, 0.8221, 0.2287], ["N", 0.732, 0.8437, 0.5954], ["N", 0.2086, 0.1139, 0.661], ["O", 0.1158, 0.5437, 0.7632], ["N", 0.8016, 0.9289, 0.4235], ["O", 0.3086, 0.7984, 0.1485], ["O", 0.6183, 0.9404, 0.3398], ["N", 0.8352, 0.007, 0.7847], ["B", 0.5161, 0.2526, 0.0373], ["B", 0.8675, 0.9005, 0.8023], ["B", 0.6702, 0.3382, 0.7511], ["Sc", 0.8596, 0.8161, 0.1837], ["N", 0.7938, 0.4272, 0.0745], ["O", 0.9491, 0.0695, 0.2929], ["O", 0.4295, 0.6718, 0.9826], ["O", 0.8734, 0.1335, 0.1257], ["N", 0.6438, 0.8014, 0.8706], ["N", 0.4307, 0.9407, 0.0774], ["O", 0.1563, 0.3716, 0.0176], ["B", 0.8629, 0.0792, 0.2223], ["B", 0.3893, 0.4995, 0.7103], ["O", 0.2687, 0.0717, 0.344], ["Sc", 0.5497, 0.1748, 0.573], ["B", 0.2206, 0.7822, 0.2143], ["Sc", 0.585, 0.9631, 0.1601], ["Sc", 0.7853, 0.7307, 0.461], ["Sc", 0.5306, 0.6133, 0.5549], ["Sc", 0.2662, 0.2859, 0.6992], ["Sc", 0.0325, 0.0567, 0.0709], ["O", 0.5823, 0.0255, 0.5673], ["O", 0.6439, 0.6014, 0.1481]]}, "structure_after_r2scan": {"lattice_angstrom": [[12.247, 0.138, 0.046], [0.138, 11.52, -0.575], [0.046, -0.575, 12.238]], "sites_fractional": [["O", 0.4646, 0.7475, 0.5606], ["B", 0.148, 0.7376, 0.6205], ["O", 0.9744, 0.9003, 0.1081], ["O", 0.261, 0.0139, 0.9222], ["B", 0.9087, 0.4052, 0.0686], ["O", 0.7851, 0.7138, 0.2856], ["B", 0.7077, 0.9787, 0.3552], ["Sc", 0.7511, 0.74, 0.7151], ["O", 0.8203, 0.2042, 0.8771], ["B", 0.6751, 0.9363, 0.8978], ["Sc", 0.9755, 0.63, 0.7688], ["O", 0.6822, 0.8535, 0.1449], ["N", 0.4458, 0.4694, 0.9951], ["Sc", 0.3178, 0.8482, 0.9404], ["O", 0.6385, 0.5963, 0.9093], ["N", 0.9705, 0.4819, 0.6366], ["N", 0.9594, 0.5182, 0.0876], ["O", 0.3517, 0.3976, 0.7689], ["Sc", 0.3436, 0.8086, 0.6476], ["B", 0.9315, 0.0395, 0.6836], ["O", 0.41, 0.5856, 0.7463], ["O", 0.0278, 0.0091, 0.9437], ["O", 0.005, 0.6421, 0.952], ["O", 0.616, 0.6517, 0.6939], ["O", 0.7256, 0.0557, 0.273], ["B", 0.7208, 0.5345, 0.8419], ["Sc", 0.2407, 0.6199, 0.8069], ["Sc", 0.6121, 0.4564, 0.0119], ["B", 0.7902, 0.9411, 0.5431], ["B", 0.0772, 0.448, 0.671], ["O", 0.4017, 0.8253, 0.7979], ["Sc", 0.2338, 0.9487, 0.4695], ["N", 0.5911, 0.2778, 0.0445], ["B", 0.7943, 0.0924, 0.8553], ["Sc", 0.3054, 0.3722, 0.937], ["O", 0.0881, 0.037, 0.4984], ["N", 0.7124, 0.0429, 0.9224], ["B", 0.3915, 0.8533, 0.1535], ["N", 0.1791, 0.7651, 0.8969], ["Sc", 0.5636, 0.8933, 0.5189], ["O", 0.8059, 0.5943, 0.806], ["N", 0.8263, 0.6301, 0.571], ["O", 0.481, 0.4304, 0.6237], ["Sc", 0.6155, 0.734, 0.2636], ["N", 0.6994, 0.4142, 0.8385], ["Sc", 0.1333, 0.099, 0.8588], ["O", 0.2704, 0.5528, 0.962], ["B", 0.081, 0.7792, 0.2844], ["N", 0.1713, 0.0554, 0.1822], ["B", 0.8974, 0.5456, 0.5902], ["B", 0.9277, 0.6172, 0.0295], ["O", 0.216, 0.2478, 0.8387], ["O", 0.3835, 0.9626, 0.5644], ["O", 0.6377, 0.4591, 0.4712], ["N", 0.0391, 0.0749, 0.6993], ["Sc", 0.03, 0.8345, 0.9522], ["B", 0.4976, 0.195, 0.3308], ["O", 0.1876, 0.8268, 0.561], ["O", 0.1861, 0.8312, 0.3197], ["O", 0.4938, 0.137, 0.2383], ["O", 0.619, 0.7025, 0.4231], ["O", 0.6773, 0.2545, 0.6796], ["B", 0.3881, 0.5725, 0.9805], ["Sc", 0.6898, 0.7302, 0.0146], ["O", 0.2381, 0.6736, 0.6533], ["N", 0.9063, 0.8033, 0.8212], ["O", 0.5024, 0.2553, 0.4209], ["Sc", 0.2934, 0.0921, 0.0643], ["Sc", 0.7534, 0.2246, 0.0259], ["O", 0.9799, 0.3052, 0.0602], ["B", 0.2288, 0.0542, 0.2712], ["B", 0.712, 0.4691, 0.4019], ["B", 0.1142, 0.0682, 0.6101], ["N", 0.1192, 0.6999, 0.1931], ["O", 0.7832, 0.4783, 0.3291], ["O", 0.4026, 0.1698, 0.6377], ["O", 0.1344, 0.1888, 0.0273], ["Sc", 0.9565, 0.9862, 0.4133], ["O", 0.383, 0.2389, 0.0299], ["O", 0.143, 0.3629, 0.624], ["B", 0.0924, 0.3002, 0.0431], ["Sc", 0.1228, 0.5717, 0.0544], ["O", 0.0465, 0.7223, 0.6515], ["B", 0.3432, 0.0719, 0.6113], ["Sc", 0.5174, 0.7027, 0.8256], ["O", 0.9853, 0.8241, 0.325], ["N", 0.8406, 0.6931, 0.0658], ["O", 0.8859, 0.0051, 0.5792], ["Sc", 0.7992, 0.5548, 0.1786], ["O", 0.4721, 0.8189, 0.2219], ["N", 0.726, 0.8604, 0.5916], ["N", 0.2286, 0.0842, 0.6258], ["O", 0.1101, 0.5167, 0.7685], ["N", 0.7928, 0.9426, 0.4223], ["O", 0.2957, 0.7884, 0.1457], ["O", 0.6065, 0.9286, 0.3485], ["N", 0.8564, 0.0164, 0.7729], ["B", 0.4865, 0.2637, 0.038], ["B", 0.8846, 0.9102, 0.8032], ["B", 0.6963, 0.3295, 0.759], ["Sc", 0.8556, 0.8266, 0.1863], ["N", 0.7927, 0.3992, 0.0733], ["O", 0.9223, 0.0757, 0.2885], ["O", 0.4198, 0.6851, 0.9654], ["O", 0.8368, 0.1284, 0.1335], ["N", 0.6469, 0.8256, 0.8753], ["N", 0.4066, 0.9486, 0.0908], ["O", 0.159, 0.3934, 0.0417], ["B", 0.8274, 0.0919, 0.2341], ["B", 0.4181, 0.4676, 0.7122], ["O", 0.2905, 0.0508, 0.3551], ["Sc", 0.5476, 0.2178, 0.5782], ["B", 0.213, 0.7701, 0.2131], ["Sc", 0.554, 0.9707, 0.1856], ["Sc", 0.7759, 0.733, 0.4538], ["Sc", 0.5426, 0.5894, 0.5642], ["Sc", 0.2562, 0.2705, 0.6894], ["Sc", 0.0139, 0.0693, 0.1025], ["O", 0.588, 0.0601, 0.5405], ["O", 0.6403, 0.6052, 0.1362]]}, "run_times": ["r²SCAN and HSE06 on the channel's crystal in our DFT code (4 atoms): 11 s on 16 vCPUs (Intel Xeon).", "melt, quench and vibrations of the glass with PET-MAD, 6 runs (120 atoms): 2,252 to 2,642 s each on 4 vCPUs (AMD EPYC).", "r²SCAN relaxation of the glass in our DFT code, 6 runs (120 atoms): 533 to 1,695 s each on 16 vCPUs (AMD EPYC, Intel Xeon).", "levels of the glass in our DFT code, once with HSE06 and twice with dielectric-dependent PBE0, 6 runs (120 atoms): 348 to 788 s each on 16 vCPUs (Intel Xeon).", "melt and quench of the insulator on the channel with PET-MAD, 10 runs (305 atoms): 842 to 1,966 s each on 16 vCPUs (AMD EPYC, Intel Xeon).", "r²SCAN relaxation of the stack in our DFT code, 10 runs (395 atoms): 420 to 1,782 s each on 16 vCPUs (Intel Xeon)."]}